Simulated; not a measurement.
{"formula": "Ca5Ag6In", "space_group": "Immm", "property": "plasma frequency and Fermi velocity", "method": {"name": "r²SCAN", "program": "The DFT code and BoltzTraP2 26.3.1", "known_error": "In our tests on 28 metals, its plasma frequencies missed the measured ones by 13% in the median and were mostly too high, most of all in the magnets Fe and FeSn, at 1.7 and 2.6 times the measured."}, "notes": ["BoltzTraP2 interpolated the bands from 4220 irreducible k-points. The sums over the Fermi surface are at 300 K, without spin–orbit coupling. The plasma frequency is Drude's, unscreened. All electrons are taken to have one mean free path λ, which isn't calculated. Correlations that make electrons heavier are left out."], "values": {"plasma_frequency_eV": 4.02, "rms_fermi_velocity_1e5_m_per_s": 5.27, "resistivity_times_mean_free_path_1e-16_ohm_m2": 18.0, "lowest_plasma_frequency_eV": 3.66, "highest_plasma_frequency_eV": 4.61, "resistivity_times_mean_free_path_along_best_axis_1e-16_ohm_m2": 13.8, "resistivity_times_mean_free_path_along_worst_axis_1e-16_ohm_m2": 22.1}, "structure": {"cell": {"a": 5.124, "b": 7.34, "c": 15.281}, "sites": [["Ca", "2a", 0, 0, 0], ["Ca", "4i", 0, 0, 0.335], ["Ca", "4j", 0.5, 0, 0.1688], ["Ag", "4h", 0, 0.2428, 0.5], ["Ag", "8l", 0, 0.258, 0.1593], ["In", "2d", 0.5, 0, 0.5]], "relaxed_in": "r²SCAN", "starting_structure": "a calculated one from the Alexandria database"}, "ground_state": {"method": "r²SCAN", "program": "dft", "energy_above_hull_meV_per_atom": 80, "magnetic_order": "none"}, "notes_on_the_results": {"notes": ["The plasma frequency is 4.61 eV along b, 3.72 along a and 3.66 along c, with a root mean square of 4.02. On their own k-mesh, these sums have 0.53 states per eV and atom at the Fermi level.", "The resistivity times λ is 13.8 × 10⁻¹⁶ Ω m² along b, 20.1 along a and 22.1 along c, with a harmonic mean of 18.0.", "The remaining notes are on the crystal's structure and ground state.", "The crystal's relaxation began in space group C2/m with 12 atoms in the primitive cell, and ended within 0.03 Å of the higher symmetry of space group Immm."]}, "run_times": {"this_property": ["r²SCAN single point with band energies, 14 runs (12 atoms, 160 k-points): from 13 s (bands at 82 k-points) to 75 s (bands at 844 k-points) on 16 vCPUs, summing to 9.2 min.", "BoltzTraP2, band interpolation and Boltzmann transport, 4 runs (12 atoms): from 4 s (7 bands, 82 irreducible k-points) to 15 s (8 bands, 1,629 irreducible k-points) on 4 vCPUs (AMD EPYC), summing to 31 s.", "BoltzTraP2, band interpolation and Boltzmann transport (12 atoms, 8 bands, 4,220 irreducible k-points): 56 s on 32 vCPUs (AMD EPYC).", "Together these used 3.0 vCPU-hours."]}}